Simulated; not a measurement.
{"subject": "Diffusion of C along the Σ5 (310)[001] symmetric tilt boundary of Ta (bcc)", "series": ["Solutes and the host's own atoms diffusing along the Σ5 (310)[001] symmetric tilt boundary of Ta (bcc), in which the moving element changes", "Diffusion of C along grain boundaries of Ta (bcc), in which the boundary changes", "Diffusion of C along the Σ5 (310)[001] symmetric tilt boundary of metals, in which the host changes"], "method": "Plane-wave PAW r²SCAN, at a cutoff of 390 eV, with no spin–orbit coupling, zero-point energy, tunnelling or entropy. The periodic cell has 152 sites and one defect, 9.9 Å from its images. Its size is fixed, as are the atoms at its second boundary, 13.5 Å away. The perfect crystal's cell has 128 sites, and meshes that are about as dense. A learned potential proposed the defect's forms and the hops between them, some of several atoms at once, within about 4.5 Å of the boundary. An optimiser of ours then relaxed on r²SCAN's forces the forms that might be lowest, and the forms and saddles of the lowest routes, aiming at 0.03 eV/Å, on 4 k-points and with a Gaussian smearing of 0.25 eV. Those runs had no spin. Hops in which atoms pass from site to site in a ring round the cell were left out. Each relaxed hop was traced from end to end, in steps that move no atom by more than about 1 Å, so a short one may have no points but its ends and its top. No frequencies were calculated. Each energy is a single point on 21 k-points, with a search for lower electronic states, extrapolated from a smearing of 0.15 eV. There the program solves a few k-points and interpolates to the rest, and the search's trials take a coarser mesh. The other methods are such single points on r²SCAN's deciding structures, on 21 k-points, scaled to their own volume of Ta: PBEsol (390 eV, lengths × 0.9924) and RPBE (390 eV, lengths × 1.0104). Lengths, charges and moments are r²SCAN's. A route is a chain of hops that carries C on without end, at least partly along the named direction, and its migration barrier is its highest point over that defect's lowest form. Each activation energy counts from the lowest state in its own cell, so where the boundary binds the mover it can have a higher one than the crystal and still carry more. An activation energy adds the cost of forming that defect from the lowest state of C in the same cell, with the host's atoms taken from or given to the perfect crystal. C was made to travel only as an interstitial.", "known_errors": "In random cases without a gap, a second search, twice as hard and on another potential, changed the easiest direction's value by 0.03 eV on average (2% of the mean value), and by over 0.1 eV in 4 of 32, and the other direction's by 0.02 eV on average (1% of the mean value), and by over 0.1 eV in 3 of 32. In tests, mostly of metals' grain boundaries, a new search in a cell of about twice the area changed the easiest direction's value by 0.15 eV on average (8% of the mean value), and by over 0.1 eV in 7 of 12, and the other direction's by 0.13 eV on average (6% of the mean value), and by over 0.1 eV in 3 of 11. One ordered boundary or interface at 0 K isn't a real one, which is more disordered and has many routes.", "lab_check": "This sort missed its lab check, of activation energies in metals. Differences between guests in one metal were off by 0.41 eV, or 148% of their measured size. Differences between metals' self-diffusion were off by 0.50 eV, or 54% of their measured size. Most guests' measurements are of the triple product, which includes segregation, and were compared with the route's top over the guest in the perfect crystal. The median of three of our higher-energy boundaries stood for a polycrystal. Each was taken in its easiest direction, though a real polycrystal needs the harder ones too.", "clean_boundary": {"method": "r²SCAN", "crystal": "bcc", "sigma": 5, "disorientation_deg": 36.87, "energy_J_m2": 1.425, "excess_volume_A": 0.3, "work_of_separation_J_m2": 4.27, "roomiest_hole_radius_A": 2.14, "roomiest_hole_radius_in_the_bulk_A": 1.85, "repeat_in_coincidence_cells": 3, "found_by": "A search of 6,943 trials on interatomic potentials, ranked by the learned PET-MAD, varied the grains' slide, the boundary's number of atoms and its repeat, at the crystal's composition. r²SCAN relaxed the lowest candidates, and this is the lowest of those that ended soundly, or the simplest that ties with it. Another form lies within 3% of its energy.", "parted_faces": "That work of separation is to the faces that its cut leaves. "}, "in_the_perfect_crystal": [{"defect": "C on a site", "searched": {"PET-MAD": {"starts": 5, "forms": 1}, "r²SCAN": {"forms": 1}}, "forms": [{"form": "A", "C": {"neighbours_A": {"Ta": [2.14, 2.14, 2.14, 2.14, 2.18]}, "next_atom_beyond_those_A": 3.7, "Voronoi_volume_A3": 13.7, "from_the_nearest_Ta_site_A": 1.49, "Bader_charge_e": -1.83}, "over_the_lowest_form_eV": {"r²SCAN": 0.0}}], "lowest_form_over_the_lowest_state_of_C_here_eV": {"r²SCAN": 3.1, "PBEsol": 3.04, "RPBE": 2.84}}, {"defect": "C as an interstitial", "searched": {"PET-MAD": {"starts": 18, "forms": 1, "paths": 10}, "r²SCAN": {"forms": 1, "paths": 1}}, "forms": [{"form": "A", "C": {"neighbours_A": {"Ta": [2.05, 2.05, 2.22, 2.22, 2.22, 2.22]}, "next_atom_beyond_those_A": 3.7, "Voronoi_volume_A3": 10.1, "Bader_charge_e": -2.03}, "over_the_lowest_form_eV": {"r²SCAN": 0.0}}], "lowest_form_over_the_lowest_state_of_C_here_eV": {"r²SCAN": 0.0, "PBEsol": 0.0, "RPBE": 0.0}, "main_hops": [{"hop": 1, "between_forms": ["A", "A"], "atoms_that_move_A": [["C", 1.65]], "C_at_the_top": {"neighbours_A": {"Ta": [2.05, 2.05, 2.05, 2.05]}, "next_atom_beyond_those_A": 2.96, "Voronoi_volume_A3": 11.4, "Bader_charge_e": -1.79}, "top_over_its_two_ends_eV": {"r²SCAN": [1.58, 1.58]}, "top_over_the_lowest_form_eV": {"r²SCAN": 1.58}}], "lowest_route_in_any_direction": {"hops_in_a_repeat": 2, "repeat_A": 3.3, "highest_hop": 1, "migration_barrier_eV": {"r²SCAN": 1.58, "PBEsol": 1.61, "RPBE": 1.52}}}], "at_the_boundary": [{"defect": "C on a site", "searched": {"PET-MAD": {"starts": 29, "forms": 12}, "r²SCAN": {"forms": 1}}, "forms": [{"form": "A", "C": {"height_A": 2.33, "neighbours_A": {"Ta": [2.13, 2.14, 2.19, 2.21, 2.21, 2.21]}, "next_atom_beyond_those_A": 3.5, "Voronoi_volume_A3": 10.5, "from_the_nearest_Ta_site_A": 1.55, "Bader_charge_e": -2.03}, "over_the_lowest_form_eV": {"r²SCAN": 0.0}}], "lowest_form_over_the_lowest_state_of_C_here_eV": {"r²SCAN": 1.21, "PBEsol": 1.15, "RPBE": 1.07}}, {"defect": "C as an interstitial", "searched": {"PET-MAD": {"starts": 150, "forms": 41, "paths": 1059}, "r²SCAN": {"forms": 13, "paths": 9, "further_tops_looked_at": 17}}, "forms": [{"form": "A", "C": {"height_A": 2.18, "neighbours_A": {"Ta": [2.13, 2.13, 2.25, 2.32, 2.34, 2.37, 2.42]}, "next_atom_beyond_those_A": 3.61, "Voronoi_volume_A3": 10.6, "Bader_charge_e": -1.95}, "over_the_lowest_form_eV": {"r²SCAN": 0.0}}, {"form": "B", "C": {"height_A": 3.22, "neighbours_A": {"Ta": [2.16, 2.18, 2.24, 2.24, 2.3, 2.38, 2.44]}, "next_atom_beyond_those_A": 3.72, "Voronoi_volume_A3": 10.6, "Bader_charge_e": -1.96}, "over_the_lowest_form_eV": {"r²SCAN": 0.22}}, {"form": "C", "C": {"height_A": 3.55, "neighbours_A": {"Ta": [2.11, 2.12, 2.21, 2.21, 2.23, 2.23]}, "next_atom_beyond_those_A": 3.6, "Voronoi_volume_A3": 10.5, "Bader_charge_e": -2.03}, "over_the_lowest_form_eV": {"r²SCAN": 0.31}}, {"form": "D", "C": {"height_A": 0.73, "neighbours_A": {"Ta": [2.15, 2.15, 2.16, 2.16, 2.17, 2.19]}, "next_atom_beyond_those_A": 3.53, "Voronoi_volume_A3": 10.2, "Bader_charge_e": -2.0}, "over_the_lowest_form_eV": {"r²SCAN": 0.39}}, {"form": "E", "C": {"height_A": 1.93, "neighbours_A": {"Ta": [2.09, 2.1, 2.2, 2.24, 2.24, 2.37]}, "next_atom_beyond_those_A": 3.56, "Voronoi_volume_A3": 11.1, "Bader_charge_e": -1.95}, "over_the_lowest_form_eV": {"r²SCAN": 0.75}}, {"form": "F", "C": {"height_A": 1.17, "neighbours_A": {"Ta": [2.1, 2.13, 2.16, 2.2, 2.24, 2.38]}, "next_atom_beyond_those_A": 3.57, "Voronoi_volume_A3": 11.1, "Bader_charge_e": -1.92}, "over_the_lowest_form_eV": {"r²SCAN": 0.92}}], "lowest_form_over_the_lowest_state_of_C_here_eV": {"r²SCAN": 0.0, "PBEsol": 0.0, "RPBE": 0.0}, "main_hops": [{"hop": 1, "between_forms": ["E", "A"], "atoms_that_move_A": [["C", 1.9]], "C_at_the_top": {"height_A": 2.02, "neighbours_A": {"Ta": [2.12, 2.12, 2.13, 2.2]}, "next_atom_beyond_those_A": 2.65, "Voronoi_volume_A3": 12.3, "Bader_charge_e": -1.76}, "top_over_its_two_ends_eV": {"r²SCAN": [1.07, 1.83]}, "top_over_the_lowest_form_eV": {"r²SCAN": 1.83}}, {"hop": 2, "between_forms": ["F", "D"], "atoms_that_move_A": [["C", 2.27]], "C_at_the_top": {"height_A": 0.07, "neighbours_A": {"Ta": [2.07, 2.1, 2.16, 2.2, 2.43]}, "next_atom_beyond_those_A": 2.95, "Voronoi_volume_A3": 11.9, "Bader_charge_e": -1.8}, "top_over_its_two_ends_eV": {"r²SCAN": [0.92, 1.45]}, "top_over_the_lowest_form_eV": {"r²SCAN": 1.84}}, {"hop": 3, "between_forms": ["C", "E"], "atoms_that_move_A": [["C", 1.7]], "C_at_the_top": {"height_A": 2.66, "neighbours_A": {"Ta": [2.11, 2.11, 2.12, 2.14]}, "next_atom_beyond_those_A": 2.7, "Voronoi_volume_A3": 12.3, "Bader_charge_e": -1.78}, "top_over_its_two_ends_eV": {"r²SCAN": [1.56, 1.12]}, "top_over_the_lowest_form_eV": {"r²SCAN": 1.87}}, {"hop": 4, "between_forms": ["B", "C"], "atoms_that_move_A": [["C", 1.75], ["Ta", 0.85], ["Ta", 0.81]], "C_at_the_top": {"height_A": 3.49, "neighbours_A": {"Ta": [2.12, 2.12, 2.13, 2.16]}, "next_atom_beyond_those_A": 2.68, "Voronoi_volume_A3": 12.1, "Bader_charge_e": -1.78}, "top_over_its_two_ends_eV": {"r²SCAN": [1.71, 1.62]}, "top_over_the_lowest_form_eV": {"r²SCAN": 1.93}}], "lowest_route_along_[001]": {"hops_in_a_repeat": 14, "repeat_A": {"[001]": 1.65, "[1-30]": 5.22}, "highest_hop": 4, "migration_barrier_eV": {"r²SCAN": 1.93, "PBEsol": 2.02, "RPBE": 1.78}}, "lowest_route_along_[1-30]": {"hops_in_a_repeat": 14, "repeat_A": {"[001]": 1.65, "[1-30]": 5.22}, "highest_hop": 4, "migration_barrier_eV": {"r²SCAN": 1.93, "PBEsol": 2.02, "RPBE": 1.78}}}], "result": {"in the perfect crystal": {"carried_in_r²SCAN_by": "C as an interstitial", "activation_energy_eV": {"r²SCAN": 1.58, "PBEsol": 1.61, "RPBE": 1.52}}, "along [001]": {"carried_in_r²SCAN_by": "C as an interstitial", "activation_energy_eV": {"r²SCAN": 1.93, "PBEsol": 2.02, "RPBE": 1.78}}, "along [1-30]": {"carried_in_r²SCAN_by": "C as an interstitial", "activation_energy_eV": {"r²SCAN": 1.93, "PBEsol": 2.02, "RPBE": 1.78}}, "segregation_energy_eV_negative_if_bound": {"r²SCAN": -0.87, "PBEsol": -1.05, "RPBE": -0.8}, "easiest_top_over_the_lowest_state_in_the_perfect_crystal_eV": {"r²SCAN": 1.06, "PBEsol": 0.97, "RPBE": 0.99}, "easiest_direction_less_the_perfect_crystal_eV": {"r²SCAN": 0.35, "PBEsol": 0.41, "RPBE": 0.27}, "agreement": "The methods agree on the sign. In r²SCAN, PBEsol and RPBE the activation energy is higher along the boundary. They span 0.14 eV, or 34% of the largest.", "with_the_segregation_energy_counted": {"about": "That difference plus the segregation energy is the change in the activation energy of the flux of C, while it's dilute and in equilibrium with the perfect crystal. A strongly bound one soon fills its sites, and then gains less.", "easiest_direction_less_the_perfect_crystal_eV": {"r²SCAN": -0.52, "PBEsol": -0.64, "RPBE": -0.53}, "agreement": "The methods agree on the sign. In r²SCAN, PBEsol and RPBE that flux has a lower activation energy along the boundary. They span 0.12 eV, or 19% of the largest."}, "log10_rates": {"about": "The common logarithm of (kT/h) exp(−E/kT), per second, with that activation energy as E. The prefactor is assumed, and entropies and correlation are left out, so it may be off by a few powers of ten.", "at_100_C": {"easiest direction": {"r²SCAN": -13.2, "PBEsol": -14.4, "RPBE": -11.2, "spread": 3.2}, "perfect crystal": {"r²SCAN": -8.4, "PBEsol": -8.9, "RPBE": -7.6, "spread": 1.3}}, "at_400_C": {"easiest direction": {"r²SCAN": -1.3, "PBEsol": -2.0, "RPBE": -0.2, "spread": 1.8}, "perfect crystal": {"r²SCAN": 1.3, "PBEsol": 1.1, "RPBE": 1.8, "spread": 0.7}}}}, "structures": {"of": "C as an interstitial, at the boundary, relaxed in r²SCAN", "cell_A": [[9.9145, 0.0, 0.0], [-3.3048, 10.4508, 0.0], [0.0, 0.0, 27.0863]], "boundary_at_z_A": 13.54, "symbols": "Ta Ta Ta Ta Ta Ta Ta Ta Ta Ta Ta Ta Ta Ta Ta Ta Ta Ta Ta Ta Ta Ta Ta Ta Ta Ta Ta Ta Ta Ta Ta Ta Ta Ta Ta Ta Ta Ta Ta Ta Ta Ta Ta Ta Ta Ta Ta Ta Ta Ta Ta Ta Ta Ta Ta Ta Ta Ta Ta Ta Ta Ta Ta Ta Ta Ta Ta Ta Ta Ta Ta Ta Ta Ta Ta Ta Ta Ta Ta Ta Ta Ta Ta Ta Ta Ta Ta Ta Ta Ta Ta Ta Ta Ta Ta Ta Ta Ta Ta Ta Ta Ta Ta Ta Ta Ta Ta Ta Ta Ta Ta Ta Ta Ta Ta Ta Ta Ta Ta Ta Ta Ta Ta Ta Ta Ta Ta Ta Ta Ta Ta Ta Ta Ta Ta Ta Ta Ta Ta Ta Ta Ta Ta Ta Ta Ta Ta Ta Ta Ta Ta Ta C", "lowest_form_A": [[3.7, 8.57, 0.0], [7.23, 5.45, 0.76], [2.65, 3.88, 0.76], [0.13, 5.2, 1.03], [0.39, 2.35, 1.96], [2.46, 6.86, 2.0], [3.29, 4.25, 25.09], [-0.44, 4.96, 25.13], [0.96, 2.58, 26.05], [1.83, 6.49, 26.32], [6.4, 8.06, 26.33], [4.52, 5.96, 27.08], [2.05, 13.8, 0.0], [5.58, 10.67, 0.76], [1.0, 9.1, 0.76], [-1.52, 10.42, 1.03], [-1.26, 7.58, 1.96], [0.81, 12.08, 2.0], [1.63, 9.47, 25.09], [-2.09, 10.19, 25.13], [-0.7, 7.81, 26.05], [0.17, 11.71, 26.32], [4.75, 13.28, 26.33], [2.87, 11.18, 27.08], [5.48, 7.64, 2.05], [5.12, 4.55, 2.75], [-1.28, 4.46, 3.17], [2.1, 4.34, 3.31], [6.99, 6.53, 4.1], [0.41, 6.53, 4.13], [3.8, 6.56, 4.28], [5.38, 8.67, 5.15], [3.77, 3.37, 5.24], [0.38, 3.37, 5.24], [0.42, 0.28, 6.25], [5.38, 5.52, 6.24], [2.03, 5.48, 6.27], [3.75, 7.63, 7.28], [2.05, 2.36, 7.31], [7.03, 7.61, 7.32], [7.03, 4.53, 8.3], [3.65, 4.52, 8.31], [0.38, 4.44, 8.38], [1.95, 6.54, 9.28], [5.37, 6.59, 9.42], [0.45, 1.33, 9.44], [5.31, 3.46, 10.22], [7.1, 8.68, 10.42], [2.16, 3.38, 10.69], [0.19, 5.44, 11.51], [3.32, 6.08, 11.5], [6.9, 5.5, 11.62], [5.69, 7.91, 12.53], [4.66, 3.77, 12.73], [0.2, 2.34, 12.77], [1.98, 4.43, 13.52], [2.92, 1.82, 13.52], [-0.7, 4.99, 14.28], [3.98, 6.32, 14.19], [6.44, 5.13, 14.58], [6.1, 8.09, 15.46], [4.03, 3.57, 15.54], [1.09, 2.77, 15.59], [1.48, 5.83, 16.26], [7.84, 5.96, 16.73], [4.49, 6.1, 16.82], [-0.39, 3.91, 17.68], [6.15, 3.9, 17.67], [2.79, 3.89, 17.86], [1.24, 1.76, 18.7], [2.82, 7.09, 18.74], [6.2, 7.07, 18.78], [6.19, 10.17, 19.79], [1.21, 4.94, 19.79], [4.57, 4.98, 19.82], [2.85, 2.83, 20.82], [4.55, 8.1, 20.85], [-0.43, 2.86, 20.86], [-0.45, 5.96, 21.84], [2.94, 5.96, 21.85], [6.19, 6.04, 21.95], [4.62, 3.92, 22.8], [1.23, 3.9, 22.96], [6.16, 9.12, 22.99], [1.28, 6.94, 23.78], [-0.46, 1.84, 23.91], [4.3, 7.15, 24.34], [6.29, 5.02, 25.03], [3.82, 12.86, 2.05], [3.47, 9.78, 2.75], [-2.93, 9.69, 3.18], [0.45, 9.56, 3.31], [5.34, 11.75, 4.1], [-1.24, 11.76, 4.13], [2.14, 11.78, 4.29], [3.71, 13.9, 5.13], [2.13, 8.6, 5.24], [-1.26, 8.6, 5.25], [-1.25, 5.52, 6.24], [3.74, 10.74, 6.23], [0.4, 10.7, 6.29], [2.09, 12.85, 7.28], [0.4, 7.59, 7.31], [5.37, 12.83, 7.29], [5.41, 9.74, 8.33], [2.06, 9.71, 8.35], [-1.21, 9.66, 8.43], [0.42, 11.74, 9.27], [3.76, 11.79, 9.39], [-1.24, 6.58, 9.45], [3.69, 8.74, 10.33], [5.38, 13.85, 10.34], [0.69, 8.52, 10.88], [-1.14, 10.72, 11.47], [2.03, 11.18, 11.64], [5.37, 10.73, 11.56], [4.06, 13.29, 12.62], [3.24, 8.94, 12.95], [-1.43, 7.64, 12.8], [0.56, 9.69, 13.71], [1.25, 7.04, 13.56], [-2.25, 10.18, 14.26], [2.36, 11.93, 14.38], [4.86, 10.63, 14.48], [4.59, 13.29, 15.59], [2.78, 8.47, 15.65], [-0.55, 7.97, 15.59], [-0.29, 11.18, 16.4], [6.25, 11.18, 16.72], [2.85, 11.25, 16.86], [-2.06, 9.11, 17.63], [4.58, 9.15, 17.71], [1.15, 9.12, 17.71], [-0.41, 7.01, 18.67], [1.18, 12.3, 18.76], [4.55, 12.3, 18.79], [4.53, 15.39, 19.78], [-0.41, 10.15, 19.75], [2.89, 10.19, 19.79], [1.2, 8.05, 20.81], [2.9, 13.32, 20.85], [-2.06, 8.09, 20.84], [-2.09, 11.17, 21.85], [1.29, 11.18, 21.85], [4.53, 11.26, 21.95], [2.96, 9.14, 22.8], [-0.42, 9.12, 22.95], [4.51, 14.35, 22.98], [-0.38, 12.16, 23.78], [-2.11, 7.06, 23.91], [2.64, 12.38, 24.34], [4.64, 10.25, 25.04], [3.73, 2.11, 11.37]], "top_of_the_easiest_route_A": [[3.7, 8.57, 0.0], [7.23, 5.45, 0.76], [2.65, 3.88, 0.76], [0.13, 5.2, 1.03], [0.39, 2.35, 1.96], [2.46, 6.86, 2.0], [3.29, 4.25, 25.09], [-0.44, 4.96, 25.13], [0.96, 2.58, 26.05], [1.83, 6.49, 26.32], [6.4, 8.06, 26.33], [4.52, 5.96, 27.08], [2.05, 13.8, 0.0], [5.58, 10.67, 0.76], [1.0, 9.1, 0.76], [-1.52, 10.42, 1.03], [-1.26, 7.58, 1.96], [0.81, 12.08, 2.0], [1.63, 9.47, 25.09], [-2.09, 10.19, 25.13], [-0.7, 7.81, 26.05], [0.17, 11.71, 26.32], [4.75, 13.28, 26.33], [2.87, 11.18, 27.08], [5.48, 7.64, 2.04], [5.14, 4.54, 2.74], [-1.27, 4.45, 3.17], [2.1, 4.33, 3.3], [7.0, 6.51, 4.1], [0.41, 6.52, 4.12], [3.8, 6.55, 4.26], [5.37, 8.66, 5.13], [3.79, 3.36, 5.21], [0.38, 3.35, 5.23], [0.41, 0.26, 6.24], [5.43, 5.52, 6.18], [2.02, 5.48, 6.22], [3.78, 7.63, 7.24], [2.03, 2.31, 7.26], [7.04, 7.57, 7.33], [7.04, 4.47, 8.33], [3.66, 4.43, 8.14], [0.45, 4.42, 8.43], [2.06, 6.69, 9.2], [5.37, 6.54, 9.42], [0.46, 1.32, 9.46], [5.23, 3.6, 10.28], [7.07, 8.58, 10.35], [2.4, 3.12, 11.02], [0.42, 5.41, 11.48], [3.35, 6.26, 11.71], [7.01, 5.48, 11.59], [5.72, 8.0, 12.59], [4.83, 3.86, 12.93], [0.17, 2.37, 12.87], [2.15, 4.47, 13.7], [2.88, 1.82, 13.64], [-0.62, 4.96, 14.3], [4.0, 6.68, 14.38], [6.5, 5.36, 14.56], [6.22, 8.08, 15.58], [4.29, 3.41, 15.64], [1.09, 2.76, 15.64], [1.39, 5.94, 16.4], [7.89, 5.96, 16.75], [4.49, 6.06, 16.88], [-0.41, 3.9, 17.66], [6.21, 3.92, 17.72], [2.79, 3.89, 17.79], [1.23, 1.78, 18.7], [2.82, 7.08, 18.79], [6.21, 7.09, 18.81], [6.18, 10.17, 19.8], [1.23, 4.93, 19.78], [4.55, 4.97, 19.82], [2.85, 2.83, 20.83], [4.55, 8.1, 20.87], [-0.42, 2.86, 20.86], [-0.44, 5.95, 21.86], [2.94, 5.95, 21.87], [6.18, 6.03, 21.96], [4.62, 3.92, 22.81], [1.23, 3.9, 22.96], [6.16, 9.12, 23.0], [1.27, 6.94, 23.78], [-0.46, 1.84, 23.92], [4.3, 7.15, 24.34], [6.3, 5.02, 25.04], [3.82, 12.86, 2.04], [3.48, 9.77, 2.74], [-2.93, 9.68, 3.17], [0.45, 9.56, 3.3], [5.34, 11.74, 4.1], [-1.24, 11.75, 4.12], [2.15, 11.77, 4.27], [3.73, 13.88, 5.14], [2.13, 8.59, 5.2], [-1.26, 8.58, 5.23], [-1.23, 5.47, 6.26], [3.74, 10.74, 6.24], [0.4, 10.68, 6.26], [2.12, 12.8, 7.26], [0.37, 7.58, 7.24], [5.38, 12.82, 7.34], [5.4, 9.74, 8.31], [2.03, 9.7, 8.31], [-1.23, 9.62, 8.4], [0.33, 11.73, 9.24], [3.7, 11.81, 9.44], [-1.17, 6.52, 9.45], [3.73, 8.76, 10.26], [5.42, 13.85, 10.43], [0.67, 8.5, 10.84], [-1.37, 10.61, 11.53], [1.62, 11.42, 11.56], [5.39, 10.72, 11.59], [3.97, 13.03, 12.53], [3.09, 9.16, 12.8], [-1.42, 7.53, 12.76], [0.39, 9.65, 13.56], [1.26, 7.06, 13.6], [-2.32, 10.18, 14.31], [2.27, 11.65, 14.3], [4.82, 10.44, 14.59], [4.48, 13.32, 15.49], [2.43, 8.82, 15.57], [-0.56, 7.99, 15.6], [-0.19, 11.07, 16.31], [6.19, 11.19, 16.74], [2.83, 11.34, 16.86], [-2.05, 9.14, 17.68], [4.51, 9.14, 17.7], [1.14, 9.11, 17.86], [-0.42, 6.99, 18.71], [1.16, 12.31, 18.78], [4.55, 12.3, 18.81], [4.53, 15.4, 19.8], [-0.44, 10.17, 19.8], [2.91, 10.21, 19.83], [1.2, 8.06, 20.84], [2.89, 13.32, 20.87], [-2.08, 8.09, 20.87], [-2.1, 11.18, 21.86], [1.29, 11.18, 21.87], [4.54, 11.26, 21.96], [2.96, 9.14, 22.81], [-0.42, 9.12, 22.97], [4.51, 14.35, 23.0], [-0.38, 12.16, 23.78], [-2.11, 7.06, 23.92], [2.65, 12.38, 24.34], [4.64, 10.24, 25.04], [2.91, 4.94, 10.06]]}, "run_times": ["search for forms and paths on the learned potential PET-MAD, 19 runs (128 to 153 atoms): 2 to 2,899 s each on 8 vCPUs (AMD EPYC, Intel Xeon).", "search for forms and paths on the learned potential PET-MAD (153 atoms): 7,868 s on 16 vCPUs (AMD EPYC).", "force constants on the learned potential PET-MAD, from which DFT's optimiser starts, 11 runs (152 to 153 atoms): 34 to 204 s each on 8 vCPUs (AMD EPYC, Intel Xeon).", "r²SCAN relaxations of forms, paths and saddles in the DFT code, 16 runs (152 to 153 atoms): 14 to 190 s each on one H100.", "r²SCAN single point, with a search for lower electronic states, in the DFT code, 16 runs (128 to 153 atoms): 45 to 67 s each on one H100.", "PBEsol stresses of the perfect crystal, for its lattice, in the DFT code (1 atoms): 38 s on 16 vCPUs (Intel Xeon).", "PBEsol single point, with a search for lower electronic states, in the DFT code, 9 runs (128 to 153 atoms): 17 to 44 s each on one H100.", "RPBE stresses of the perfect crystal, for its lattice, in the DFT code (1 atoms): 9 s on 16 vCPUs (Intel Xeon).", "RPBE single point, with a search for lower electronic states, in the DFT code, 9 runs (128 to 153 atoms): 17 to 50 s each on one H100.", "r²SCAN relaxations of forms, paths and saddles in the DFT code, 3 runs (128 to 129 atoms): 488 to 643 s each on 8 vCPUs (AMD EPYC 9755)."]}